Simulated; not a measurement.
{"title": "HF replacing H on (*N)₂(*NH)SiH, on β-Si₃N₄(0001) with 6.0 NH₂ and 6.0 NH per nm²", "sort": "exchange of an end group", "process": "chemical etching, by neutral molecules or atoms in a vacuum, with no ions, light or solvent", "equation": "(*N)₂(*NH)SiH + HF(g) → (*N)₂(*NH)SiF + H₂(g)", "notation": "A star marks an atom that is bound to the rest of the solid, a dot a dangling bond, and (g) one molecule or atom in the gas.", "surface": "β-Si₃N₄(0001) with 6.0 NH₂ and 6.0 NH per nm². On the reacting Si atom, H took the place of NH₂.", "molecules": ["HF, hydrogen fluoride"], "series": [{"series": "A molecule breaks one of a surface atom's bonds (the proton's relay: none; the surface: β-Si₃N₄(0001) with 6.0 NH₂ and 6.0 NH per nm²; the site: 1; the bond: to H; the atom's end groups: H; the atom's bonds to the solid: 3)", "what_changes": "the etchant", "here": "HF"}, {"series": "A molecule breaks one of a surface atom's bonds (the etchant: HF; the surface: β-Si₃N₄(0001) with 6.0 NH₂ and 6.0 NH per nm²; the site: 1; the bond: to H; the atom's end groups: H; the atom's bonds to the solid: 3)", "what_changes": "the proton's relay", "here": "none"}, {"series": "A molecule breaks one of a surface atom's bonds (the etchant: HF; the proton's relay: none; the surface: β-Si₃N₄(0001) with 6.0 NH₂ and 6.0 NH per nm²; the site: 1; the atom's bonds to the solid: 3; the kind of bond: an end group's)", "what_changes": "the atom's end groups", "here": "H, bond to H"}, {"series": "A molecule breaks one of a surface atom's bonds (the etchant: HF; the proton's relay: none; the atom's end groups: H; the atom's bonds to the solid: 3; the kind of bond: an end group's)", "what_changes": "the surface and its site", "here": "β-Si₃N₄(0001) with 6.0 NH₂ and 6.0 NH per nm²; site 1; (*N)₂(*NH)SiH; bond to H"}], "method": {"slab": "The slab was cut from the bulk crystal, with five atomic planes. Its lowest layers are held at the bulk's places, and their cut bonds are capped with H. Its top was annealed with the learned potential PET-MAD-S 1.6, and r²SCAN+rVV10 then chose among several forms. For this record DFT relaxed all but the 60 held atoms of the slab's 157 (Si₄₅N₆₈H₄₄), in a periodic cell of 13.16 by 13.16 Å at 120° (1.50 nm²) that is 22.5 Å high. The cell's sides and the held atoms' places were set beforehand, with our DFT code, another plane-wave PAW code.", "dft": "Plane-wave PAW DFT in VASP 6.6.1, with a cutoff of 500 eV, the Γ point alone, Gaussian smearing of 0.01 eV and a dipole correction. Each gas is one molecule in a box, at the same cutoff. The PAW datasets are VASP's F_GW_new, H_GW, N_GW_new and Si, whose projectors are applied in real space on slabs. Structures were converged on r²SCAN+rVV10's own forces, to 0.03 eV/Å unless a doubt says otherwise, by our optimiser, in which a learned potential only chooses the next point. Each energy is then a single point from a fresh start, with its total moment held at a whole number. Where a closed shell on a slab had orbitals that polarise easily, or a narrow gap, a start with opposed moments was tried too, and a triplet if that won, if the gap was narrow or, in r²SCAN+rVV10, if one atom had filled and empty levels close together. A molecule with a small gap was tried at other total moments. Other methods began from r²SCAN+rVV10's moments, and on a slab kept an open shell's total. The lowest state is given, and that search can miss a lower one. The values in HSE06-D3(BJ), rev-vdW-DF2 and RPBE are such single points on r²SCAN+rVV10's structures, and not those methods' own minima or saddles. RPBE has no dispersion term, so can put a state that dispersion binds, as it does a large adsorbed molecule, far too high. Short launches in RPBE start each run, seed its spins, and print the charges of r²SCAN+rVV10's orbitals, which they then hold still. Their energies and forces, of which VASP can warn, aren't used. HSE06's exact exchange is on VASP's coarser grid (PRECFOCK = Fast), which by an estimate puts about 1% of such cases off by 0.02 to 0.05 eV, or over 10% of a small value.", "search": "Paths were searched with the potential PET-MAD (PET-MAD-S 1.6, learned from r²SCAN without spin), with D3(BJ) added. From 1 choice of reacting atoms it relaxed 176 poses with the bonds half made, tried to climb from 26 of them to saddles, and drove the bonds from 16 other starts, and found 40 paths, repeats included. 3 of the lowest paths were then tried in DFT. The record gives one that runs downhill from the gas if there is one, and otherwise the lowest, preferring those without side reactions. Each saddle has a negative curvature in DFT, and was followed down on both sides. A lower path, or another reaction altogether, may exist. Any barrier between the gas and the path's start wasn't searched for in DFT. Beside those counts, a second search from 31 new starts, with another learned potential, offered DFT one further path. The path that is given came from it. The lowest product was also sought by a second search, from new starts. Adsorbed forms were then sought again, by 114 relaxations on PET-MAD, this time also keeping those in which a proton passes to a base. Some began on the nearby NH₂ groups, which was only tried for hydrogen halides. DFT relaxed 1 of the new forms, which gave the adsorbed complex. DFT also relaxed an adsorbed form that an earlier search had met on this surface, for this step or another.", "clusters": "A value “on a cluster” is the slab's in HSE06-D3(BJ), plus the named method's less HSE06-D3(BJ)'s on H8FN3Si, which is cut from each structure around the reacting atoms, with H on its 5 cut bonds. A gas is its own cluster. Those runs are PySCF's, all-electron and scalar-relativistic (X2C), with density fitting and no counterpoise correction. The functionals are in x2c-TZVPPall with added diffuse functions, and the VV10 and rVV10 terms are evaluated on densities that were converged without them. CCSD(T) is on restricted Hartree–Fock orbitals in x2c-TZVPPall, with a frozen core, and without the empty natural orbitals that MP2 and HSE06 hardly fill. MP2 adds those orbitals and the step to x2c-QZVPPall with diffuse functions, without extrapolating. Whatever the cluster leaves out, such as most of a molecule's binding by dispersion, stays the hybrid's. As a test of the cut, the change from r²SCAN+rVV10 to HSE06-D3(BJ) in the barrier differs by 0.09 eV between cluster and slab, or 5% of that value. In six steps of deposition, ωB97M-V's values on a cluster lay a mean 0.07 eV (6%) from its values on the whole slab in our DFT code, mostly binding more, and 0.19 eV (25%) for one adsorption.", "zero_point_terms": "They are harmonic, from the vibrations of 8 atoms at and around the reacting bonds, with all the others held. DFT's are from central differences of 0.03 Å, which soften the turning of an X–H, so that a free H₂'s or HF's reads up to about 200i cm⁻¹. "}, "known_errors": ["Where 17 saddles from the same search were set against experiments, mostly for small molecules on silicon and metals, r²SCAN+rVV10's energy from the gas was off by 0.38 eV on average (70% of their mean size), and too low in 16. Against seven measured activation energies of eliminations from silanes, halodisilanes and germanes in the gas, r²SCAN+rVV10 with zero-point terms was off by 0.18 eV on average (8%), and missed our mark on the changes between like reactions (0.28 eV off, or about 100% of their mean size). On those molecules ωB97M-V (7%) and CCSD(T) (5%) met our marks. The highest step of one atom's removal didn't predict the measured activation energies of eight whole etches of Si and SiO₂, and missed our mark. Three of those, all by halogens or their atoms, had a stage for which no path to a stable product was found, and the other five were off by 0.8 eV on average (about 80%). These checks, and any counts of repeated searches, are from calculations in our DFT code, another code. The quickest 26 of 28 steps that were searched afresh in both codes had the same sort of outcome, though in one a search found only a part of the path. Their r²SCAN+rVV10 barriers and other energies differed by a mean 0.018 eV (under 2%), and by at most 0.05 eV but for two reaction energies (0.13 and 0.28 eV), whose searches probably found different products. The other 2 weren't compared.", "In a random 44 steps with a whole barrier, a harder search from another seed moved that by a mean 0.04 eV (3%), and lowered no highest saddle by over 0.05 eV, but in two it found only a barrier 0.3 or 0.5 eV (5 or 48%) higher. Of eight with a partial or stray path, it lowered one by 1.05 eV (75% of those barriers' mean). Of 11 with no barrier, it gave a saddle in one. ", "Energies are electronic ones, extrapolated to no smearing, with no zero-point, thermal or entropy terms and no spin–orbit coupling. They hold for this slab and coverage, and the slab's size wasn't varied for this case.", "A lower adsorbed form may still lie nearby. "], "doubts": ["The crystal's own narrow channels run straight through the slab, to its held back."], "reacting_bonds": {"mechanism_searched": "The reacting Si atom gains F, and the H atom from which it parts gains H.", "site_and_mechanism": "directly", "bonds_to_form": ["Si85–F158", "H157–H159"], "bonds_to_break": ["F158–H159", "Si85–H157"]}, "outcome": "One saddle was found on the path.", "values": [{"quantity": "barrier", "definition": "The energy of the saddle less that of the adsorbed complex. The path itself starts 0.36 eV above the latter, and no barrier between those two was calculated.", "eV": {"r²SCAN+rVV10": 1.8, "CCSD(T) on a cluster": 2.05, "HSE06-D3(BJ)": 1.87, "rev-vdW-DF2": 1.74, "RPBE": 1.75, "ωB97M-V on a cluster": 1.91}, "agreement": "The slab's 3 methods with dispersion span 0.13 eV, or 7% of r²SCAN+rVV10's value.", "zero_point_term_to_add_eV": {"r²SCAN+rVV10": -0.05}}, {"quantity": "saddle's energy from the gas", "definition": "The energy of the saddle less that of the reactants apart. It's negative where the saddle lies below the gas's level.", "eV": {"r²SCAN+rVV10": 0.96, "CCSD(T) on a cluster": 1.33, "HSE06-D3(BJ)": 1.15, "rev-vdW-DF2": 0.97, "RPBE": 1.33, "ωB97M-V on a cluster": 1.17}, "agreement": "The slab's 3 methods with dispersion agree on the sign, and span 0.19 eV, or 20% of r²SCAN+rVV10's value. RPBE, without dispersion, has the same sign as r²SCAN+rVV10.", "zero_point_term_to_add_eV": {"r²SCAN+rVV10": 0.0}}, {"quantity": "reverse barrier", "definition": "The energy of the saddle less that of the path's end.", "eV": {"r²SCAN+rVV10": 2.66, "CCSD(T) on a cluster": 2.93, "HSE06-D3(BJ)": 2.65, "rev-vdW-DF2": 2.53, "RPBE": 2.59, "ωB97M-V on a cluster": 2.78}, "agreement": "The slab's 3 methods with dispersion span 0.13 eV, or 5% of r²SCAN+rVV10's value.", "zero_point_term_to_add_eV": {"r²SCAN+rVV10": 0.07}}, {"quantity": "adsorption energy", "definition": "The energy of the adsorbed complex less that of the reactants apart. It's negative where the gas binds, before it reacts. Only places near the reacting sites were searched.", "eV": {"r²SCAN+rVV10": -0.83, "CCSD(T) on a cluster": -0.72, "HSE06-D3(BJ)": -0.73, "rev-vdW-DF2": -0.77, "RPBE": -0.42, "ωB97M-V on a cluster": -0.74}, "agreement": "The slab's 3 methods with dispersion agree on the sign, and span 0.10 eV, or 12% of r²SCAN+rVV10's value. RPBE, without dispersion, has the same sign as r²SCAN+rVV10.", "zero_point_term_to_add_eV": {"r²SCAN+rVV10": 0.05}}, {"quantity": "reaction energy", "definition": "The energy of the products apart less that of the reactants apart. It's negative where the step releases energy. The surface after was relaxed from this path's end, and may not be in its lowest form.", "eV": {"r²SCAN+rVV10": -1.63, "CCSD(T) on a cluster": -1.52, "HSE06-D3(BJ)": -1.42, "rev-vdW-DF2": -1.5, "RPBE": -1.32, "ωB97M-V on a cluster": -1.53}, "agreement": "The slab's 3 methods with dispersion agree on the sign, and span 0.21 eV, or 13% of r²SCAN+rVV10's value. RPBE, without dispersion, has the same sign as r²SCAN+rVV10.", "zero_point_term_to_add_eV": {"r²SCAN+rVV10": -0.14}}, {"quantity": "reaction energy before anything leaves", "definition": "The energy of the path's end less that of the reactants apart.", "eV": {"r²SCAN+rVV10": -1.7, "CCSD(T) on a cluster": -1.6, "HSE06-D3(BJ)": -1.51, "rev-vdW-DF2": -1.56, "RPBE": -1.26, "ωB97M-V on a cluster": -1.6}, "agreement": "The slab's 3 methods with dispersion agree on the sign, and span 0.19 eV, or 11% of r²SCAN+rVV10's value. RPBE, without dispersion, has the same sign as r²SCAN+rVV10.", "zero_point_term_to_add_eV": {"r²SCAN+rVV10": -0.08}}, {"quantity": "desorption energy of what leaves", "definition": "The energy of the products apart less that of the path's end. It includes the surface's relaxation afterwards, and no barrier to it was searched for.", "eV": {"r²SCAN+rVV10": 0.07, "CCSD(T) on a cluster": 0.08, "HSE06-D3(BJ)": 0.08, "rev-vdW-DF2": 0.06, "RPBE": -0.06, "ωB97M-V on a cluster": 0.08}, "agreement": "The slab's 3 methods with dispersion agree on the sign, and span 0.02 eV. RPBE, without dispersion, has the opposite sign to r²SCAN+rVV10.", "zero_point_term_to_add_eV": {"r²SCAN+rVV10": -0.06}}], "rate_constants": {"about": "log₁₀ of rates in s⁻¹ over one saddle at one site, by harmonic transition-state theory. Each takes its method's energies, and r²SCAN+rVV10's quantum vibrations of the atoms that the zero-point terms cover, with those under 50 cm⁻¹ raised to that. The spread is that of the methods with dispersion. It isn't the whole error, since tunnelling, other paths, anharmonic motion and the other atoms' entropy are left out. None is given where a barrier is too low for the theory, or from a molecule that the method binds by under 3kT. They haven't been checked against measurements, and aren't rates of growth or etching.", "tables": [{"of": "From the gas over the saddle. It's for a free site and an ideal gas at 1 Torr, and holds while adsorbed molecules mostly desorb again. None is given where they would mostly fill the site.", "rates": [{"celsius": 250, "log10_per_second": {"r²SCAN+rVV10": -6.3, "CCSD(T) on a cluster": -9.8, "HSE06-D3(BJ)": -8.0, "rev-vdW-DF2": -6.4, "RPBE": -9.8, "ωB97M-V on a cluster": -8.3}, "spread_in_decades": 3.5}, {"celsius": 600, "log10_per_second": {"r²SCAN+rVV10": -2.5, "CCSD(T) on a cluster": -4.6, "HSE06-D3(BJ)": -3.6, "rev-vdW-DF2": -2.6, "RPBE": -4.6, "ωB97M-V on a cluster": -3.7}, "spread_in_decades": 2.1}]}, {"of": "From the adsorbed complex over the saddle. The molecule can desorb instead, so this doesn't rank gases by how readily they react.", "rates": [{"celsius": 25, "log10_per_second": {"r²SCAN+rVV10": -16.9, "CCSD(T) on a cluster": -21.1, "HSE06-D3(BJ)": -18.2, "rev-vdW-DF2": -15.9, "RPBE": -16.2, "ωB97M-V on a cluster": -18.9}, "spread_in_decades": 5.2}, {"celsius": 250, "log10_per_second": {"r²SCAN+rVV10": -4.0, "CCSD(T) on a cluster": -6.4, "HSE06-D3(BJ)": -4.8, "rev-vdW-DF2": -3.5, "RPBE": -3.6, "ωB97M-V on a cluster": -5.2}, "spread_in_decades": 2.9}, {"celsius": 600, "log10_per_second": {"r²SCAN+rVV10": 2.9, "CCSD(T) on a cluster": 1.4, "HSE06-D3(BJ)": 2.4, "rev-vdW-DF2": 3.2, "RPBE": 3.1, "ωB97M-V on a cluster": 2.2}, "spread_in_decades": 1.8}]}]}, "notes": ["A separate search over sites and conformers found no product of this equation alone that lies more than 0.05 eV below this path's."], "states": {"about": "All of these are r²SCAN+rVV10's, unless a key names another method. An atom's number is its place in the cell, and a bonded neighbour is any atom within about 1.3 times the sum of the covalent radii, which at a saddle can be a mere contact. Energies count from the surface before the step, with any arriving gas far away. An imaginary wavenumber is from DFT's curvature along a direction that the optimiser's model gave, so its size is roughly a lower limit. Stiff vibrations are the harmonic ones above 1300 cm⁻¹, of the atoms around the reacting bonds alone. A slab's gap and edges are those of the whole thin slab at its k-points, surface states and underside included, so they aren't the material's own. Where a molecule has no bound empty level, its LUMO is a state of its box. The dipole is the whole cell's, and is positive where its positive end is on top. Bader's charges are from VASP's smooth valence density, in basins that critic2 found, and in tests lay up to 0.23 e from those of our DFT code (about 6% of Si's, and 10% of H's). ", "in_order": [{"state": "the surface before the step", "is": "a minimum", "lengths_Å": {"Si85–H157": 1.48}, "stiff_vibrations_per_cm": [2197, 3378], "bonded_neighbours_Å": {"Si85": "H157 1.48, N99 1.71, N79 1.73, N94 1.73", "H157": "Si85 1.48"}, "bader_charges_e": {"Si85": 2.99, "H157": -0.68}, "gap_eV": {"r²SCAN+rVV10": 3.8, "HSE06-D3(BJ)": 4.24}, "band_edges_from_the_vacuum_eV": {"r²SCAN+rVV10": {"highest_filled": -4.33, "lowest_empty": -0.53}, "HSE06-D3(BJ)": {"highest_filled": -4.95, "lowest_empty": -0.71}}, "dipole_e_Å": 0.68}, {"state": "the arriving gas", "is": "a molecule of HF", "lengths_Å": {"F158–H159": 0.92}, "stiff_vibrations_per_cm": [4055], "bonded_neighbours_Å": {"F158": "H159 0.92", "H159": "F158 0.92"}, "bader_charges_e": {"F158": -0.77, "H159": 0.77}, "homo_lumo_gap_eV": {"r²SCAN+rVV10": 9.72, "HSE06-D3(BJ)": 10.73}}, {"state": "the adsorbed complex", "is": "a minimum off the path, the lowest that was found with the gas whole, which may lie at another site", "energy_eV": -0.83, "lengths_Å": {"F158–H159": 1.06, "H159–N149": 1.4, "F158–H130": 2.02}, "stiff_vibrations_per_cm": [1305, 1704, 2209, 3366], "bonded_neighbours_Å": {"H130": "N97 1.02", "N149": "H152 1.02, H155 1.02, Si92 1.79", "F158": "H159 1.06", "H159": "F158 1.06"}, "bader_charges_e": {"H130": 0.47, "N149": -1.57, "F158": -0.81, "H159": 0.67, "sum over the atoms from the gas": -0.14}, "gap_eV": {"r²SCAN+rVV10": 3.96, "HSE06-D3(BJ)": 4.46}, "dipole_e_Å": 0.43}, {"state": "the path's start", "is": "a minimum", "energy_eV": -0.47, "lengths_Å": {"Si85–F158": 3.33, "H157–H159": 1.96, "F158–H159": 0.95, "Si85–H157": 1.47}}, {"state": "the saddle", "is": "a saddle", "energy_eV": 0.96, "lengths_Å": {"Si85–F158": 2.08, "H157–H159": 0.88, "F158–H159": 1.31, "Si85–H157": 1.72}, "angles_deg": {"H159–F158–Si85": 59, "H157–Si85–F158": 68, "F158–H159–H157": 154, "Si85–H157–H159": 80}, "imaginary_wavenumber_per_cm": 725, "stiff_vibrations_per_cm": [1659, 2663, 3470], "bonded_neighbours_Å": {"Si85": "N99 1.69, N94 1.70, N79 1.75, H157 1.72, H159 1.79, F158 2.08", "H157": "H159 0.88, Si85 1.72", "F158": "Si85 2.08", "H159": "H157 0.88, Si85 1.79"}, "bader_charges_e": {"Si85": 3.07, "H157": -0.42, "F158": -0.8, "H159": 0.37}, "gap_eV": {"r²SCAN+rVV10": 3.9, "HSE06-D3(BJ)": 4.39}, "dipole_e_Å": 0.49}, {"state": "the path's end", "is": "a minimum", "energy_eV": -1.7, "lengths_Å": {"Si85–F158": 1.61, "H157–H159": 0.75, "F158–H159": 2.57, "Si85–H157": 4.42}, "stiff_vibrations_per_cm": [3375, 4333], "bonded_neighbours_Å": {"Si85": "F158 1.61, N99 1.70, N94 1.71, N79 1.71", "H157": "H159 0.75", "F158": "Si85 1.61", "H159": "H157 0.75"}, "bader_charges_e": {"Si85": 3.15, "H157": -0.01, "F158": -0.87, "H159": 0.01}, "gap_eV": {"r²SCAN+rVV10": 3.86, "HSE06-D3(BJ)": 4.36}, "dipole_e_Å": 0.59}, {"state": "the surface after the step", "is": "a minimum", "lengths_Å": {"Si85–F158": 1.61}, "stiff_vibrations_per_cm": [3375], "bonded_neighbours_Å": {"Si85": "F158 1.61, N99 1.70, N94 1.71, N79 1.72", "F158": "Si85 1.61"}, "bader_charges_e": {"Si85": 3.15, "F158": -0.87}, "gap_eV": {"r²SCAN+rVV10": 3.86, "HSE06-D3(BJ)": 4.31}, "band_edges_from_the_vacuum_eV": {"r²SCAN+rVV10": {"highest_filled": -4.42, "lowest_empty": -0.56}, "HSE06-D3(BJ)": {"highest_filled": -5.04, "lowest_empty": -0.73}}, "dipole_e_Å": 0.61}, {"state": "the leaving gas", "is": "a molecule of H₂", "lengths_Å": {"H157–H159": 0.74}, "stiff_vibrations_per_cm": [4378], "bonded_neighbours_Å": {"H157": "H159 0.74", "H159": "H157 0.74"}, "bader_charges_e": {"H157": -0.02, "H159": 0.02}, "homo_lumo_gap_eV": {"r²SCAN+rVV10": 10.86, "HSE06-D3(BJ)": 11.46}}]}, "structures": {"about": "Positions in Å of the reacting groups and the atoms that hold them, with the vacuum along +z. The minima and saddles are r²SCAN+rVV10's. The slab is periodic in its plane, so two bonded atoms may be printed a cell apart.", "the path's start": "N79 1.97 1.39 11.52; Si85 1.58 2.23 12.98; N94 2.20 3.82 13.16; N99 -0.13 2.38 12.95; H157 2.11 1.45 14.11; F158 0.63 0.05 15.31; H159 1.08 -0.17 14.50", "the saddle": "N79 1.95 1.39 11.56; Si85 1.51 2.24 13.02; N94 2.21 3.79 13.16; N99 -0.16 2.37 12.91; H157 2.63 1.20 13.82; F158 1.13 2.09 15.06; H159 2.12 1.44 14.50", "the path's end": "N79 1.97 1.39 11.54; Si85 1.54 2.23 12.96; N94 2.19 3.80 13.17; N99 -0.15 2.40 12.95; H157 4.48 0.34 15.67; F158 2.01 1.41 14.26; H159 3.78 0.50 15.89"}, "run_times": ["search for the step's paths with the learned potential PET-MAD and D3(BJ) (159 atoms): 4,192 s on 16 vCPUs (AMD EPYC).", "starts for a second search with the learned potential PET-MAD and D3(BJ) (159 atoms): 688 s on 8 vCPUs (AMD EPYC).", "searches for saddles and their ends with a learned potential, and not DFT (159 atoms): 51 s on one shared H100.", "single points on a second search's paths with the learned potential PET-MAD and D3(BJ) (159 atoms): 91 s on 4 vCPUs (AMD EPYC).", "search for the lowest product with the learned potential PET-MAD and D3(BJ) (159 atoms): 366 s on 16 vCPUs (AMD EPYC).", "first guesses at the step's saddles with the learned potential PET-MAD and D3(BJ) (159 atoms): 597 s on 16 vCPUs (AMD EPYC).", "relaxations with a learned potential, and not DFT (157 atoms): 17 s on one shared H100.", "checks of the proposed structures with the learned potential PET-MAD and D3(BJ) (159 atoms): 30 s on 8 vCPUs (AMD EPYC).", "search for adsorbed complexes with the learned potential PET-MAD and D3(BJ) (159 atoms): 712 s on 16 vCPUs (Intel Xeon).", "single points of a molecule or a capped cluster in HSE06-D3(BJ), ωB97M-V, r²SCAN+rVV10, in a triple-zeta basis, in PySCF, 7 runs (2 to 13 atoms): 4 to 63 s each on 8 vCPUs (AMD EPYC, Intel Xeon).", "CCSD(T) of a molecule or a capped cluster in a triple-zeta basis, with MP2 in a quadruple-zeta one, in PySCF, 7 runs (2 to 13 atoms): 4 to 66 s each on 8 vCPUs (AMD EPYC, Intel Xeon)."]}